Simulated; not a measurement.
{"formula": "AcPuO4(OH)2", "space_group": "P-1", "property": "relaxed structure and formation energy", "method": {"name": "r²SCAN", "program": "dft", "known_error": "On compounds of Pa to Cm in our tests, with or without rVV10, it missed over 50 measured formation enthalpies by 0.07 to 0.08 eV per atom and 147 volumes by 2.2% on average."}, "notes": ["A learned potential took the relaxation's first steps, and DFT finished it. No distortion of lower symmetry was looked for, except any that an order of spins or orbitals brings, so the crystal may be unstable against one.", "The values with spin–orbit coupling rest on a further run, with no atom moved and the spins started along c. All the others leave it out. With Pa to Cm we haven't tested the coupling's effect on the formation energy against measurement, and it can differ much between functionals and between programs.", "The hull is built from a list of measured and predicted phases of these elements, in the same method. Most of those were relaxed by a learned potential and then loosely by DFT, which in a few left the potential's cell as it was.", "In our tests the cohesive energies of Th to Cm missed by up to 1 eV per atom.", "The density takes Pu's mass number as 244.", "The formation energy leaves out zero-point energy, which matters with so much hydrogen.", "A label such as O1 counts that element's sites, in the structure's order.", "Our list of phases has no other structure of this formula, so none was compared.", "A partly filled 5f shell has several states in r²SCAN, and a calculation can end in one that is up to 0.1 eV per atom above the lowest, with another gap and another ranking of the magnetic orders.", "The moments on plutonium are the spins alone, without the orbital moment, which opposes the spin and is usually as large or larger. The real moments on plutonium, and their order, may be quite different, or they may vanish.", "Actinium and plutonium have no stable isotopes, so this crystal is radioactive.", "Its gap is called direct or indirect in the zone of the magnetic cell, which is twice as large as the crystal's primitive cell and folds its bands. r²SCAN puts the filled 5f levels of plutonium too high and the empty ones too low, so the real gap may be much wider than r²SCAN's, as it was by 1.5 to 2 eV in our tests of three dioxides.", "With spin–orbit coupling a gap in r²SCAN is usually too narrow, so it needn't be nearer the real one than the gap without.", "r²SCAN can choose the wrong magnetic order, or give one to a crystal that really has none."], "caution": "Some of these results are doubtful; see the notes after them.", "values": {"formation_energy_eV_per_atom": -2.356, "energy_above_hull_meV_per_atom": 25, "cohesive_energy_eV_per_atom": 5.2, "band_gap_eV": 2.02, "gap_is_direct": false, "least_direct_gap_eV": 2.04, "density_g_per_cm3": 7.47, "volume_Å3_per_atom": 12.65, "magnetic_order": "antiferromagnetic", "kind_of_order_is_decided_in_this_method": true, "net_moment_μB_per_formula_unit": 0.0, "formation_energy_with_spin_orbit_eV_per_atom": -2.404, "band_gap_with_spin_orbit_eV": 1.65, "dimensions_of_bonding": 3, "is_polar": false, "nearest_neighbours_Å": {"O–H": 0.98, "Pu–O": 1.83, "Ac–O": 2.62}, "neighbours": {"Ac": "10 O at 2.62 to 2.83 Å", "Pu": "6 O (2 at 1.83, 2 at 1.92 and 2 at 2.35 Å) [PuO₆ octahedron, uneven bonds, angles 80 to 100°]", "O1": "1 H at 0.98 Å, 1 Pu at 2.35 Å and 2 Ac at 2.62 and 2.73 Å", "O2": "1 H at 1.73 Å (bonded to another atom), 1 Pu at 1.83 Å and 1 Ac at 2.81 Å", "O3": "1 Pu at 1.92 Å and 2 Ac at 2.69 and 2.83 Å", "H": "1 O at 0.98 Å, facing 1 O at 1.73 Å (O–H···O 164°)"}, "shortest_distances_of_other_pairs_Å": {"Ac–Pu": 3.61}, "lowest_mixture_of_other_formulas": [{"formula": "Ac(OH)3", "space_group": "P6_3/m", "share_of_atoms": 0.467, "formation_energy_eV_per_atom": -2.093, "structure_is_by_analogy": true}, {"formula": "PuO2", "space_group": "Fm-3m", "share_of_atoms": 0.2, "formation_energy_eV_per_atom": -3.581, "structure_is_from": "the Materials Project"}, {"formula": "AcPuO4", "space_group": "C2/c", "share_of_atoms": 0.2, "formation_energy_eV_per_atom": -3.421, "structure_is_from": "our own calculations"}, {"formula": "O2", "space_group": "C2/m", "share_of_atoms": 0.133, "formation_energy_eV_per_atom": -0.028, "structure_is_from": "the Materials Project"}], "energy_above_that_mixture_meV_per_atom": 25}, "structure": {"cell": {"a": 4.747, "b": 6.587, "c": 4.622, "alpha": 68.45, "beta": 79.46, "gamma": 70.62}, "sites": [["Ac", "1a", 0, 0, 0], ["Pu", "1h", 0.5, 0.5, 0.5], ["O", "2i", 0.0708, 0.7709, 0.6194], ["O", "2i", 0.253, 0.5249, 0.2193], ["O", "2i", 0.4203, 0.2224, 0.7803], ["H", "2i", 0.0651, 0.324, 0.295]], "relaxed_in": "r²SCAN", "before_relaxation": {"source": "a calculated one from the Alexandria database", "space_group": "P-1", "cell": {"a": 5.04, "b": 5.635, "c": 5.896, "alpha": 66.88, "beta": 72.84, "gamma": 67.21}, "sites": [["Ac", "1a", 0, 0, 0], ["Pu", "1h", 0.5, 0.5, 0.5], ["O", "2i", 0.1008, 0.7262, 0.7227], ["O", "2i", 0.2585, 0.5308, 0.2862], ["O", "2i", 0.4392, 0.1634, 0.7284], ["H", "2i", 0.0646, 0.3233, 0.2842]]}}, "notes_on_the_results": {"notes": ["The lowest orders that were compared lie within 1 meV per magnetic atom of each other, so in this method the crystal would order only below about 10 K, if at all, unless other pairs of spins couple more strongly.", "The crystal's relaxation moved far from the starting structure.", "Through its 10 O, Ac shares faces with 2 Pu, edges with 4 Ac, and corners with 4 Pu. Through its 6 O, Pu shares faces with 2 Ac, and corners with 4 Ac.", "The formation energy is relative to fcc Ac, distorted δ-Pu (not its usual form, antiferromagnetic in r²SCAN, unlike the real metal), O₂ molecules and H₂ molecules."]}, "run_times": {"relaxation_and_ground_state": ["The learned potential PET-OMat, first guess at the structure, which DFT may not use (10 atoms): 9 s on 4 vCPUs (AMD EPYC).", "r²SCAN single point, 9 runs (10 atoms): from 12 s (60 k-points, light settings) to 37 s (72 k-points, spin-polarised, light settings) on 4 vCPUs, summing to 4.6 min.", "r²SCAN single point, 32 runs (spin-polarised): from 6 s (20 atoms, 30 k-points, light settings) to 68 s (20 atoms, 72 k-points, light settings) on 16 vCPUs, summing to 11 min.", "r²SCAN relaxation, unconverged, 2 runs (spin-polarised, 40 steps): 2.4 min (10 atoms, 80 k-points) and 5.3 min (20 atoms, 36 k-points) on 16 vCPUs.", "r²SCAN relaxation, 2 runs (spin-polarised): 22 s (10 atoms, 72 k-points, 7 steps) and 38 s (20 atoms, 36 k-points, 4 steps) on 16 vCPUs.", "r²SCAN single point with band energies, 3 runs (20 atoms, spin-polarised): from 11 s (32 k-points, bands at 12 k-points) to 58 s (189 k-points, bands at 45 k-points) on 16 vCPUs, summing to 1.7 min.", "r²SCAN+SOC single point with band energies, 2 runs (20 atoms, 32 k-points): 2.3 min (bands at 12 k-points) and 4.8 min (with a search for the band edges over many further k-points) on 16 vCPUs.", "Together these used 7.9 vCPU-hours."]}}